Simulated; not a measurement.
{"formula": "AgNb2O6", "space_group": "P2_1/c", "property": "effective masses", "method": {"name": "r²SCAN without spin–orbit coupling or phonons, as the bare bands' conductivity masses, averaged over each edge's carriers at 300 K", "program": "The DFT code and BoltzTraP2 26.3.1"}, "notes": ["A carrier's mass is the harmonic mean over directions.", "The distance to the next band is the least at one k-point, among the states within 0.1 eV of the edge.", "The moments are held in their order, which a real crystal may have lost at 300 K. Another order, even of nearly the same energy, can halve or double a heavy mass.", "The remaining notes are on the crystal's structure and ground state.", "r²SCAN can choose the wrong magnetic order, or give one to a crystal that really has none."], "caution": "Some of these results are doubtful; see the notes after them.", "values": {"electron_mass_mₑ": 4.6, "electron_masses_by_direction_mₑ": {"along b": 3.1, "at 3° from a": 3.8, "at 3° from the normal to the ab plane": 13}, "electron_density_of_states_mass_mₑ": 8.2, "effective_density_of_conduction_states_at_300_K_per_cm3": 5.9e+20, "distance_to_the_next_conduction_band_of_its_spin_eV": 0.0, "hole_mass_mₑ": 5.7, "hole_masses_by_direction_mₑ": {"along b": 4.4, "at 23° from a": 4.9, "at 23° from the normal to the ab plane": 10}, "hole_density_of_states_mass_mₑ": 10, "effective_density_of_valence_states_at_300_K_per_cm3": 8.1e+20, "distance_to_the_next_valence_band_of_its_spin_eV": 0.0}, "structure": {"cell": {"a": 4.847, "b": 4.867, "c": 10.472, "beta": 115.19}, "sites": [["Ag", "2a", 0, 0, 0], ["Nb", "4e", 0.3241, -0.0117, 0.33], ["O", "4e", 0.028, 0.1841, 0.8182], ["O", "4e", 0.3171, 0.6793, 0.9968], ["O", "4e", 0.4125, 0.2545, 0.7004]], "relaxed_in": "r²SCAN", "starting_structure": "a calculated one from the Open Quantum Materials Database"}, "ground_state": {"method": "r²SCAN", "program": "dft", "energy_above_hull_meV_per_atom": 53, "magnetic_order": "antiferromagnetic"}, "notes_on_the_results": {"notes": ["The gap of these bands, 0.64 eV, is well under HSE06's, 1.92, so their edges may be other states than the real ones, or have other shapes.", "The magnetic cell is twice as large as the crystal's primitive cell. That folds the bands, so the next band can be the same one, brought from another wavevector.", "The remaining notes are on the crystal's structure and ground state.", "Without a U, the gap in r²SCAN of a compound with moments on an open d shell can be several times too narrow."], "on_the_method": {"known_error": "We have no test on magnets or on bands as narrow as its electrons' and holes', whose masses depend strongly on the functional, and whose real carriers often hop as small polarons."}}, "run_times": {"this_property": ["r²SCAN single point with band energies, 9 runs (36 atoms, 200 k-points, spin-polarised): from 88 s (bands at 1 k-point) to 12 min (bands at 277 k-points) on 16 vCPUs, summing to 41 min.", "BoltzTraP2, band interpolation and Boltzmann transport (36 atoms, 16 bands, 593 irreducible k-points): 21 s on 4 vCPUs (AMD EPYC).", "Together these used 11 vCPU-hours."]}}